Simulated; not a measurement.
{"property": "segregation of a dopant, solute or vacancy to a planar fault", "host": "Ir", "host_structure": "fcc", "fault": "coherent twin boundary on (1 1 1)", "guest": "As on a site of Ir", "series": ["Guests on sites of Ir at the coherent twin boundary on (1 1 1) in fcc Ir"], "definition": "A segregation energy is that of the cell with the guest at a site, less that with it at the reference, 8.9 Å from the fault's middle. A negative one means that the fault binds the guest.", "method": "r²SCAN, with plane waves and PAW, in a fixed periodic cell of 192 sites, in which the faults lie 18 Å apart and the guest 9.4 Å from its images. The learned potential PET-MAD, which knows no charge, relaxed 15 starts, with the guest or its neighbours pushed off each site. r²SCAN relaxed every atom, from each ideal site, keeping each start's symmetry. The plane waves faded out smoothly about a cutoff of 570 eV, with Gaussian smearing of 0.2 eV, and energies are taken to zero width. It was relaxed on 4×4×1 k-points, and its energy is on 7×7×2. The DFT code's search for lower electronic states ran on each final structure, on the coarser mesh, and included magnetic ones. PBEsol and RPBE repeated the main sites as single points on r²SCAN's structures, at 330 and 330 eV. The structures were scaled by 0.996 for PBEsol and 1.011 for RPBE, which brings the pure host to that functional's own volume. There is no spin–orbit coupling, and no vibration or temperature. Neighbours are listed out to 3.32 Å, or to 1.22 times the nearest one's distance if that is more.", "known_errors": "No segregation energy has been checked directly. The changes that they imply in an intrinsic fault's energy missed their check against four measured alloys of Cu and Ag, with 5 to 10% of solute: all fell, as measured, but the median error was 75% (8 mJ/m²), and the three of Cu fell too far. Wider or longer cells, or denser k-meshes, moved the energies of ten substitutional solutes in nonmagnetic elemental metals by 0.005 eV (5%) on average, and at most by 0.02. Larger cells weren't tried in compounds. A search with three times the starts and no symmetry changed one of 13 cases drawn at random, none of them an interstitial, by over 0.01 eV. That was Ni in TiN, by 0.06, which can leave its site in several directions. A metal's expansion is an estimate, corrected by the finer mesh's stress and a guessed stiffness, and can differ by 0.05 Å from its relaxed structure's.", "segregation_energy_on_the_site_nearest_the_fault's_middle_eV": {"r2SCAN": -0.155, "PBEsol": -0.167, "RPBE": -0.168}, "agreement": "The methods agree on the sign. They span 0.013, or 8% of their mean size.", "sites": [{"height_ang": 0.0, "segregation_energy_eV": {"r2SCAN": -0.155, "PBEsol": -0.167, "RPBE": -0.168}, "r2SCAN": {"without_the_guest": {"stacking": "hexagonal", "neighbours_ang": "6 Ir at 2.719, 6 Ir at 2.727", "bader_charge_e": -0.02}, "neighbours_ang": "6 Ir at 2.734, 6 Ir at 2.739", "move_off_the_site_ang": 0.0, "bader_charge_e": 0.34, "segregation_on_the_coarser_mesh_eV": -0.151}}, {"height_ang": -2.23, "segregation_energy_eV": {"r2SCAN": -0.109, "PBEsol": -0.105, "RPBE": -0.104}, "r2SCAN": {"without_the_guest": {"stacking": "cubic", "neighbours_ang": "3 Ir at 2.710, 6 Ir at 2.719, 3 Ir at 2.727", "bader_charge_e": 0.01}, "neighbours_ang": "3 Ir at 2.719, 6 Ir at 2.725, 3 Ir at 2.761", "move_off_the_site_ang": 0.03, "bader_charge_e": 0.37, "segregation_on_the_coarser_mesh_eV": -0.112}}, {"height_ang": -4.44, "segregation_energy_eV": {"r2SCAN": 0.038}, "r2SCAN": {"without_the_guest": {"stacking": "cubic", "neighbours_ang": "3 Ir at 2.710, 9 Ir at 2.720", "bader_charge_e": 0.0}, "neighbours_ang": "4 Ir at 2.722, 5 Ir at 2.726, 3 Ir at 2.745", "move_off_the_site_ang": 0.0, "bader_charge_e": 0.35, "segregation_on_the_coarser_mesh_eV": 0.037}}, {"height_ang": -6.66, "segregation_energy_eV": {"r2SCAN": 0.006}, "r2SCAN": {"without_the_guest": {"stacking": "cubic", "neighbours_ang": "12 Ir at 2.720", "bader_charge_e": 0.0}, "neighbours_ang": "6 Ir at 2.726, 3 Ir at 2.731, 3 Ir at 2.751", "move_off_the_site_ang": 0.01, "bader_charge_e": 0.34, "segregation_on_the_coarser_mesh_eV": 0.016}}, {"height_ang": -8.88, "role": "the reference", "stands_at_eV": 0.0, "r2SCAN": {"without_the_guest": {"stacking": "cubic", "neighbours_ang": "12 Ir at 2.719", "bader_charge_e": 0.0}, "neighbours_ang": "6 Ir at 2.726, 6 Ir at 2.739", "move_off_the_site_ang": 0.0, "bader_charge_e": 0.35}}], "change_in_the_fault's_energy_for_each_percent_of_those_sites_mJ_per_m2": {"about": "It's an estimate for dilute guests spread at random, with no segregation. One part sums the energies on the 5 atomic planes of Ir nearest the fault, and is uncertain by about 0.8, from the reference alone. The other is from the fault's own stress, as each per cent changes the lattice by +0.03%, taken as alike along all axes.", "r2SCAN": -7.7, "its_parts": {"from_the_sites": -7.4, "from_the_lattice": -0.3}}, "relaxation_volume_at_the_reference_from_the_cell's_pressure_r2SCAN_ang3": 1.3, "clean_fault_r2SCAN": {"energy_mJ_per_m2": 203, "expansion_along_the_normal_ang": 0.0, "volume_for_each_site_ang3": 14.22}, "perfect_crystal_r2SCAN": {"space_group": "Fm-3m (225)", "unstrained_cell_to_which_the_indices_refer": {"a_ang": 3.845, "b_ang": 3.845, "c_ang": 3.845, "alpha": 90.0, "beta": 90.0, "gamma": 90.0}, "bulk_modulus_at_fixed_shape_and_sites_GPa": 377}, "structures_r2SCAN": {"about": "The atoms are those nearest the guest, in Å from it, with z along the fault's normal.", "cell_ang": [[8.157, -4.709, 0.0], [0.0, 9.419, 0.0], [0.0, 0.0, 35.528]], "at_a_height_of_0.0_ang": ["As 0.000 0.000 0.000", "Ir -1.367 0.789 -2.232", "Ir -1.367 0.789 2.232", "Ir 0.000 -1.579 -2.232", "Ir 0.000 -1.579 2.232", "Ir 1.367 0.789 -2.232", "Ir 1.367 0.789 2.232", "Ir 1.364 2.375 0.000", "Ir 2.739 -0.006 0.000", "Ir -1.374 -2.369 0.000", "Ir 1.374 -2.369 0.000", "Ir -2.739 -0.006 0.000", "Ir -1.364 2.375 0.000", "Ir -2.710 -1.565 -2.224", "Ir -2.710 -1.565 2.224", "Ir 2.710 -1.565 -2.224", "Ir 2.710 -1.565 2.224", "Ir 0.000 3.129 -2.224", "Ir 0.000 3.129 2.224", "Ir 4.073 2.351 0.000", "Ir 0.000 -4.703 0.000", "Ir -4.073 2.351 0.000", "Ir -1.359 -0.784 -4.439", "Ir -1.359 -0.784 4.439", "Ir 0.000 1.569 -4.439", "Ir 0.000 1.569 4.439", "Ir 1.359 -0.784 -4.439", "Ir 1.359 -0.784 4.439", "Ir -2.721 3.139 -2.234", "Ir -2.721 3.139 2.234"], "at_the_reference": ["As 0.000 0.000 0.000", "Ir 1.363 2.361 0.000", "Ir 2.726 0.000 0.000", "Ir -1.363 -2.361 0.000", "Ir 1.363 -2.361 0.000", "Ir -2.726 0.000 0.000", "Ir -1.363 2.361 0.000", "Ir 1.368 0.790 -2.238", "Ir -1.368 -0.790 2.238", "Ir 1.368 -0.790 2.238", "Ir 0.000 -1.579 -2.238", "Ir 0.000 1.579 2.238", "Ir -1.368 0.790 -2.238", "Ir 2.711 1.565 2.216", "Ir -2.711 -1.565 -2.216", "Ir 0.000 -3.131 2.216", "Ir 2.711 -1.565 -2.216", "Ir -2.711 1.565 2.216", "Ir 0.000 3.131 -2.216", "Ir 4.078 2.355 0.000", "Ir 0.000 4.709 0.000", "Ir 4.078 -2.355 0.000", "Ir 2.722 -3.141 2.223", "Ir 1.359 -3.928 -2.223", "Ir -1.359 3.928 2.223", "Ir -2.722 3.141 -2.223", "Ir 1.359 0.785 4.450", "Ir -1.359 -0.785 -4.450", "Ir 0.000 -1.569 4.450", "Ir 1.359 -0.785 -4.450"]}, "run_times": ["r²SCAN relaxation of the perfect crystal, in the DFT code (1 atoms): 14 s on 8 vCPUs (AMD EPYC).", "r²SCAN relaxation of a fault, with single points of it and of the perfect crystal, in the DFT code, in which at least one calculation stopped for want of memory (16 atoms): 831 s on 16 vCPUs (AMD EPYC).", "a search of a guest's sites and forms on the learned potential PET-MAD (192 atoms): 108 s on 16 vCPUs (AMD EPYC).", "r²SCAN runs of the wide cell without a guest, in the DFT code (192 atoms): 130 s on 16 vCPUs (AMD EPYC).", "r²SCAN runs of the wide cell without a guest, in the DFT code (192 atoms): 569 s on 32 vCPUs (AMD EPYC).", "r²SCAN relaxation and single point of a guest at one site, in the DFT code, 5 runs (192 atoms): 2,544 to 3,892 s each on 32 vCPUs (AMD EPYC).", "PBEsol search for the perfect crystal's volume, in the DFT code (1 atoms): 5 s on 8 vCPUs (AMD EPYC).", "PBEsol single points on r²SCAN's structures, in the DFT code, 3 runs (192 atoms): 1,134 to 1,490 s each on 16 vCPUs (AMD EPYC, Intel Xeon).", "RPBE search for the perfect crystal's volume, in the DFT code (1 atoms): 4 s on 8 vCPUs (AMD EPYC).", "RPBE single points on r²SCAN's structures, in the DFT code, 3 runs (192 atoms): 1,148 to 2,435 s each on 16 vCPUs (AMD EPYC, Intel Xeon)."]}